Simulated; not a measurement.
{"material": "amorphous SiO₂/largely crystalline HfO₂ with an oxide layer of 50% Ca and 50% Sm", "family": "dipole layers between amorphous silica and largely crystalline hafnia", "design": {"dopant": "Sm", "codopant": "Ca", "share": 50}, "added_cations_1e14_per_cm2": {"Ca": 3.63, "Sm": 3.63}, "method": "Learned potentials made this structure. NEP89 quenched the two films, and PET-MAD relaxed them, and then, with every mass set to 25 u, melted the middle of the stack at 5000 K, held it at 3200 K for 4.5 ps, cooled it to 1400 K in 9 ps and then to 100 K, and relaxed it. r²SCAN in our DFT code at 500 eV (PAW, Γ point, dipole correction) then relaxed it for up to 12 steps, towards 0.12 eV/Å. Atoms tagged 0 stayed where the potentials put them, and those tagged 2 moved as one body. The undoped stacks' and crystalline oxides' values were calculated beforehand in our DFT code, with the same PAW files. A threshold shift is the vacuum step of a blank, which is the same stack with a layer of HfO₂, less this stack's. The learned potential is poor for open 4f shells, so it melted Y in place of Sm, and only the DFT relaxation tells the two apart. There Sm is trivalent, with its 4f electrons held in the core, so their levels are left out of the gap.", "check_against_measurements": "This method missed its check: for six elements, differences between mean shifts were 0.32 V off, where 0.25 was allowed and predicting no change gives 0.44. That supports a large change's direction, and not its size. The other quantities are unchecked. No measured shift was compared for Ca. No measured shift was compared for Sm.", "limits": "There is no silicon channel, gate metal or fixed charge, and the layer was put at the interface by hand. The potentials have no explicit long-range electrostatics. PET-MAD's energies favour large dipoles more than r²SCAN's do, so it probably exaggerates differences between layers. The slab's free faces can set its gap. The melt's height is fixed by an assumed volume for each oxide, which the added thickness mostly repeats.", "note": "This is one small glass. Its step scatters from glass to glass by 0.6 to 1.2 V, depending on the layer, so only the mean of many is a prediction. A state's shares are as our DFT code divides it among the atoms, and another division would give other shares.", "caution": "Some of these results are doubtful; see the notes after them.", "zero_of_the_shifts": "The blank only adds HfO₂ to HfO₂, which should shift nothing, yet its vacuum step lies 0.26 ± 0.05 V from that of the stack with no layer, for an unknown cause. So the zero of these shifts is unsure by about that much, and those from the blank were mostly more negative than the measured ones.", "threshold_shift_of_all_cells_V": {"mean": -0.645, "standard_error": 0.078, "cells": 128, "mean_from_the_stack_with_no_layer": -0.38}, "r2SCAN": {"vacuum_step_hafnia_less_silica_eV": -0.72, "slab_gap_eV": 4.197, "highest_filled_state_shares": {"O": 0.93, "Si": 0.0, "Hf": 0.06, "Ca": 0.0, "Sm": 0.0}, "lowest_empty_state_shares": {"O": 0.64, "Si": 0.09, "Hf": 0.1, "Ca": 0.13, "Sm": 0.05}, "threshold_shift_V": -0.695, "largest_force_left_eV_per_angstrom": 0.1, "dopants": {"Ca": {"effective_coordination_number": 4.36, "oxygen_bond_angstrom": 2.312, "share_of_its_oxygens_on_Si": 0.5, "share_of_its_oxygens_on_Hf": 0.44}, "Sm": {"effective_coordination_number": 5.33, "oxygen_bond_angstrom": 2.304, "share_of_its_oxygens_on_Si": 0.42, "share_of_its_oxygens_on_Hf": 0.53}}, "Si_O_Si_bridges": 42, "oxygens_on_one_Si": 12, "O_O_bonds": 0}, "structure_from_the_learned_potentials": {"cell_angstrom": [10.5, 10.5, 29.0], "elements": "O O O O O Si Si O Si Si Si O Si Si O O O Si O Si Si O O Si Si Si O O O O O Si O O O O O O O O Si O O O Si O O O O O O O O Si O O O Si Si O Si Si Si O Si O Si O O O O O Hf O O O Hf O Hf O O O O O O O Hf O O O Hf Hf O O O O Hf O O O O O O Hf Hf O Hf O Hf O O Hf O O Hf Hf O O Hf O Hf O Hf O Hf O Hf O O Hf O Hf O O Hf O O O O O O O Hf Hf O O O O Ca O O Sm Ca Sm O Ca O Sm Ca O O Sm", "tags": "101011000000111100101101001100010011001110100001010111001011010010110110211222221212112212212221212111111112222111222112211211122212121221211211111111111111111111", "positions_angstrom": [[10.14, 8.1, 11.075], [6.463, 9.793, 5.269], [8.698, 6.253, 12.276], [7.145, 3.904, 5.65], [6.229, 5.23, 12.481], [9.444, 0.837, 9.063], [5.062, 9.721, 6.107], [4.737, 3.018, 6.193], [2.286, 0.317, 6.186], [1.471, 7.931, 7.456], [6.609, 5.971, 8.542], [3.157, 4.156, 7.923], [2.002, 5.186, 11.856], [10.082, 7.135, 12.366], [1.326, 8.182, 9.062], [3.576, 5.098, 12.453], [5.326, 6.929, 8.168], [5.747, 4.28, 6.385], [3.081, 8.028, 13.438], [3.699, 2.698, 7.383], [0.782, 9.008, 10.326], [3.718, 1.269, 11.341], [3.79, 0.089, 5.551], [4.962, 4.172, 12.277], [8.681, 3.822, 6.218], [6.807, 9.943, 8.536], [10.37, 10.289, 9.904], [4.671, 9.416, 11.967], [4.597, 8.189, 5.997], [6.177, 4.528, 7.935], [0.676, 4.201, 8.562], [4.001, 2.285, 10.169], [8.748, 3.639, 7.838], [8.982, 10.395, 5.33], [1.026, 6.346, 12.528], [6.864, 6.05, 10.121], [1.889, 9.407, 6.898], [8.011, 6.479, 7.821], [9.757, 2.252, 9.803], [7.817, 0.631, 9.093], [2.132, 4.263, 9.172], [4.516, 2.015, 8.602], [5.156, 3.285, 13.612], [9.978, 0.842, 7.546], [9.97, 1.032, 5.93], [5.452, 10.163, 7.646], [8.366, 7.775, 5.507], [4.981, 3.478, 10.827], [2.732, 6.909, 7.203], [1.962, 9.391, 11.388], [0.962, 0.732, 5.322], [8.472, 0.358, 15.155], [2.482, 2.919, 10.011], [3.155, 9.402, 12.581], [9.45, 2.54, 5.571], [2.49, 1.681, 7.06], [6.519, 7.706, 12.142], [7.912, 9.303, 5.848], [6.218, 9.238, 11.528], [6.354, 9.173, 9.895], [9.066, 6.73, 6.562], [7.182, 6.305, 11.66], [4.341, 6.862, 6.858], [4.889, 5.607, 5.953], [7.5, 0.603, 16.435], [9.337, 5.275, 5.88], [9.698, 3.786, 9.131], [7.331, 10.174, 12.183], [0.046, 7.358, 6.892], [2.231, 5.477, 10.262], [9.223, 4.665, 10.332], [7.828, 9.237, 7.482], [9.578, 9.371, 22.191], [1.21, 8.013, 18.638], [0.427, 1.292, 16.815], [0.191, 0.622, 21.912], [6.91, 7.621, 23.282], [5.758, 2.371, 23.721], [4.319, 2.37, 22.202], [2.95, 9.363, 23.664], [9.248, 9.416, 20.001], [0.506, 5.872, 23.727], [9.014, 5.954, 19.954], [5.759, 5.875, 23.721], [6.952, 2.15, 16.228], [9.366, 3.85, 18.079], [6.911, 4.122, 23.287], [2.949, 5.866, 23.675], [9.243, 7.82, 17.879], [0.192, 4.12, 21.915], [9.576, 2.372, 22.194], [2.828, 7.407, 19.599], [2.913, 0.62, 21.716], [5.439, 4.12, 21.905], [2.95, 2.362, 23.68], [3.849, 4.468, 17.6], [9.577, 5.872, 22.19], [4.12, 2.396, 20.071], [0.507, 2.369, 23.731], [6.038, 5.42, 15.77], [6.853, 2.294, 19.499], [3.216, 6.018, 15.271], [1.057, 9.172, 16.152], [2.358, 4.439, 16.105], [6.629, 3.653, 14.988], [10.399, 1.398, 13.088], [0.048, 9.459, 17.848], [5.44, 7.618, 21.896], [4.322, 5.868, 22.201], [2.916, 7.608, 21.716], [8.198, 2.375, 23.659], [8.046, 7.804, 19.479], [6.61, 9.595, 19.616], [4.195, 5.833, 19.988], [1.659, 7.617, 23.301], [1.657, 4.116, 23.307], [8.166, 4.121, 21.702], [8.326, 3.633, 14.112], [5.329, 5.909, 17.66], [8.166, 0.626, 21.702], [6.907, 0.622, 23.285], [3.978, 7.612, 17.878], [2.923, 0.772, 19.628], [8.198, 9.372, 23.652], [2.945, 4.088, 19.498], [1.692, 2.482, 19.877], [7.854, 0.665, 19.688], [2.914, 4.109, 21.723], [0.508, 9.369, 23.728], [4.323, 9.368, 22.193], [9.378, 2.201, 20.081], [1.659, 0.618, 23.303], [1.052, 0.246, 19.041], [0.194, 7.622, 21.907], [7.994, 3.922, 19.558], [5.759, 9.371, 23.715], [8.198, 5.875, 23.654], [3.87, 9.326, 20.021], [8.169, 7.619, 21.7], [6.62, 4.934, 18.664], [1.664, 5.706, 19.686], [5.437, 0.622, 21.9], [0.246, 2.303, 18.512], [5.186, 9.282, 18.204], [2.78, 0.054, 13.667], [6.467, 7.549, 18.212], [1.186, 3.869, 12.221], [2.089, 2.815, 14.936], [9.936, 2.377, 15.178], [1.467, 3.843, 17.863], [10.072, 8.083, 13.673], [1.479, 7.438, 14.931], [2.413, 0.551, 15.967], [2.071, 1.922, 12.794], [6.274, 10.079, 16.676], [9.418, 3.37, 12.085], [0.746, 5.676, 16.07], [0.035, 5.9, 18.217], [4.812, 6.739, 14.009], [8.538, 0.457, 17.75], [3.769, 0.284, 17.842], [9.154, 10.13, 13.299]]}, "structure_after_r2SCAN": {"cell_angstrom": [10.5, 10.5, 29.0], "elements": "O O O O O Si Si O Si Si Si O Si Si O O O Si O Si Si O O Si Si Si O O O O O Si O O O O O O O O Si O O O Si O O O O O O O O Si O O O Si Si O Si Si Si O Si O Si O O O O O Hf O O O Hf O Hf O O O O O O O Hf O O O Hf Hf O O O O Hf O O O O O O Hf Hf O Hf O Hf O O Hf O O Hf Hf O O Hf O Hf O Hf O Hf O Hf O O Hf O Hf O O Hf O O O O O O O Hf Hf O O O O Ca O O Sm Ca Sm O Ca O Sm Ca O O Sm", "tags": "101011000000111100101101001100010011001110100001010111001011010010110110211222221212112212212221212111111112222111222112211211122212121221211211111111111111111111", "positions_angstrom": [[9.971, 7.952, 10.978], [6.463, 9.793, 5.269], [8.558, 6.076, 12.267], [7.145, 3.904, 5.65], [6.003, 5.29, 12.463], [9.417, 0.823, 9.054], [5.062, 9.721, 6.107], [4.737, 3.018, 6.193], [2.286, 0.317, 6.186], [1.471, 7.931, 7.456], [6.609, 5.971, 8.542], [3.157, 4.156, 7.923], [1.877, 5.057, 11.827], [9.926, 6.982, 12.282], [1.28, 8.156, 9.052], [3.405, 4.92, 12.479], [5.326, 6.929, 8.168], [5.747, 4.28, 6.385], [3.009, 7.762, 13.384], [3.699, 2.698, 7.383], [0.636, 8.895, 10.31], [3.782, 1.119, 11.221], [3.79, 0.089, 5.551], [4.84, 4.117, 12.267], [8.681, 3.822, 6.218], [6.807, 9.943, 8.536], [10.25, 10.211, 9.915], [4.463, 9.122, 11.749], [4.597, 8.189, 5.997], [6.177, 4.528, 7.935], [0.676, 4.201, 8.562], [4.017, 2.236, 10.151], [8.748, 3.639, 7.838], [8.982, 10.395, 5.33], [0.882, 6.228, 12.44], [6.806, 6.012, 10.123], [1.889, 9.407, 6.898], [8.011, 6.479, 7.821], [9.772, 2.229, 9.779], [7.789, 0.648, 9.082], [2.132, 4.219, 9.175], [4.516, 2.015, 8.602], [5.066, 3.16, 13.534], [9.978, 0.842, 7.546], [9.97, 1.032, 5.93], [5.452, 10.163, 7.646], [8.366, 7.775, 5.507], [4.934, 3.463, 10.804], [2.732, 6.909, 7.203], [1.766, 9.256, 11.423], [0.962, 0.732, 5.322], [8.297, 0.078, 14.995], [2.476, 2.86, 10.009], [3.04, 9.132, 12.535], [9.45, 2.54, 5.571], [2.49, 1.681, 7.06], [6.604, 7.771, 12.112], [7.912, 9.303, 5.848], [6.042, 9.208, 11.442], [6.34, 9.11, 9.834], [9.066, 6.73, 6.562], [7.053, 6.284, 11.669], [4.341, 6.862, 6.858], [4.889, 5.607, 5.953], [7.351, 0.264, 16.292], [9.337, 5.275, 5.88], [9.706, 3.771, 9.123], [6.95, 10.332, 12.094], [0.046, 7.358, 6.892], [2.206, 5.422, 10.264], [9.211, 4.657, 10.301], [7.828, 9.237, 7.482], [9.385, 8.938, 21.979], [0.997, 7.596, 18.451], [0.29, 1.058, 16.561], [-0.002, 0.188, 21.7], [6.717, 7.187, 23.07], [5.565, 1.937, 23.509], [4.126, 1.936, 21.99], [2.757, 8.929, 23.452], [9.066, 8.967, 19.783], [0.313, 5.438, 23.515], [8.825, 5.521, 19.762], [5.566, 5.441, 23.509], [6.787, 1.804, 16.155], [9.126, 3.4, 17.834], [6.717, 3.688, 23.075], [2.756, 5.432, 23.463], [9.002, 7.409, 17.655], [-0.001, 3.686, 21.703], [9.382, 1.938, 21.982], [2.622, 7.01, 19.4], [2.72, 0.186, 21.504], [5.246, 3.686, 21.693], [2.757, 1.928, 23.468], [3.704, 3.975, 17.426], [9.384, 5.438, 21.978], [3.924, 1.963, 19.859], [0.314, 1.935, 23.519], [5.886, 5.111, 15.738], [6.666, 1.852, 19.248], [3.111, 5.707, 15.277], [0.858, 8.895, 16.049], [2.226, 4.055, 15.922], [6.462, 3.36, 14.981], [10.178, 1.297, 12.927], [-0.192, 9.044, 17.714], [5.247, 7.184, 21.684], [4.128, 5.434, 21.989], [2.723, 7.174, 21.504], [8.004, 1.941, 23.447], [7.839, 7.36, 19.275], [6.425, 9.18, 19.449], [4.023, 5.434, 19.732], [1.465, 7.183, 23.088], [1.464, 3.683, 23.095], [7.973, 3.688, 21.49], [8.114, 3.447, 14.055], [5.082, 5.514, 17.609], [7.973, 0.192, 21.49], [6.714, 0.188, 23.073], [3.766, 7.242, 17.686], [2.719, 0.361, 19.424], [8.004, 8.938, 23.44], [2.749, 3.658, 19.292], [1.496, 2.072, 19.667], [7.674, 0.239, 19.492], [2.721, 3.675, 21.511], [0.314, 8.935, 23.516], [4.13, 8.934, 21.981], [9.188, 1.777, 19.878], [1.466, 0.184, 23.091], [0.841, -0.13, 18.805], [0.001, 7.188, 21.694], [7.793, 3.48, 19.358], [5.566, 8.938, 23.502], [8.005, 5.441, 23.442], [3.678, 8.912, 19.818], [7.975, 7.185, 21.487], [6.439, 4.587, 18.584], [1.5, 5.294, 19.504], [5.244, 0.188, 21.688], [0.051, 1.909, 18.296], [5.004, 8.893, 18.041], [2.746, -0.182, 13.586], [6.254, 7.165, 18.024], [1.029, 3.754, 12.143], [2.02, 2.492, 14.722], [9.766, 2.204, 15.052], [1.28, 3.475, 17.662], [9.897, 7.928, 13.572], [1.303, 7.126, 14.84], [2.24, 0.249, 15.807], [1.924, 1.679, 12.556], [6.145, 9.714, 16.54], [9.26, 3.341, 12.058], [0.552, 5.182, 15.752], [-0.164, 5.462, 17.983], [4.732, 6.535, 14.152], [8.43, 0.058, 17.572], [3.589, -0.117, 17.656], [8.915, 9.984, 13.038]]}, "notes_on_the_results": {"known_limit": "Where our DFT code holds a lanthanide's 4f shell in the core, it uses pslibrary's PAW files with an added f projector. That projector was set by agreement with VASP, so a repeat in VASP isn't wholly independent. "}, "run_times": ["melt and quench of 2 cells with the learned potential PET-MAD, 64 runs (162 atoms): 2,143 to 5,808 s each on 4 vCPUs (AMD EPYC, Intel Xeon).", "r²SCAN relaxation in our DFT code, 128 runs (162 atoms): 126 to 911 s each on 16 vCPUs (AMD EPYC, Intel Xeon).", "HSE06 single point in our DFT code, 4 runs (162 atoms): 661 to 1,191 s each on 16 vCPUs (AMD EPYC, Intel Xeon)."]}